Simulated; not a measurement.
{"formula": "Y2MnFeCl2", "space_group": "P3m1", "property": "magnetic ground state among collinear orders", "method": {"name": "r²SCAN+rVV10", "program": "dft", "known_error": "On oxides and halides that come out as metals without a U in our tests, it told rightly whether a magnet has a net moment or is an antiferromagnet in 25 of 44, and gave moments to 32 of 38 that have no magnetic order. Its competing phases and elements may have used any of our builds. Put on one zero, their energies agreed within 0.13 meV per atom in nine of ten, but about one magnetic run in fifty ended in another state."}, "notes": ["The moments are spins alone, and a site's is that within a sphere whose radius is about 0.4 of its atom's shortest bond.", "A label such as Y1 counts that element's sites, in the structure's order.", "The polarisation is averaged over about 0.1 eV.", "Moments that are too large can reverse the polarisation's sign, as they do in iron.", "In our tests, without rVV10, r²SCAN made most magnetic metals' net moments too large, a few by over half. A weak moment can be several times too large, and even a large one may not be real.", "Without a U, r²SCAN+rVV10 can turn an insulating oxide or halide with moments into a metal."], "caution": "Some of these results are doubtful; see the notes after them.", "structure": {"cell": {"a": 3.829, "c": 10.565}, "sites": [["Y", "1a", 0, 0, 0], ["Y", "1a", 0, 0, 0.3995], ["Mn", "1b", "1/3", "2/3", 0.1899], ["Fe", "1c", "2/3", "1/3", 0.2148], ["Cl", "1b", "1/3", "2/3", 0.5609], ["Cl", "1c", "2/3", "1/3", 0.8394]], "relaxed_in": "r²SCAN+rVV10", "starting_structure": "a calculated one from the Open Quantum Materials Database"}, "values": {"magnetic_order": "ferrimagnetic", "kind_of_order_is_decided_in_this_method": false, "net_moment_μB_per_formula_unit": 0.42, "magnetisation_T": 0.037, "site_moments_μB": {"Y1": -0.1, "Y2": 0.03, "Mn": 2.28, "Fe": -1.83}, "spin_polarisation_at_fermi_level_percent": 19, "list_of_orders": [{"order": "spins opposed in all of the Fe–Mn pairs at 2.23 Å and none at 10.54 Å", "energy_meV_per_magnetic_atom": 0.0}, {"order": "the ground state's order (spins opposed in all of the Fe–Mn pairs at 2.23 Å and all at 10.54 Å)", "energy_meV_per_magnetic_atom": 0}, {"order": "spins opposed in 2/3 of the Fe–Mn pairs at 2.23 Å and 2/3 at 10.54 Å", "energy_meV_per_magnetic_atom": 74}, {"order": "spins opposed in 2/3 of the Fe–Mn pairs at 2.23 Å and 1/3 at 10.54 Å", "energy_meV_per_magnetic_atom": 77}]}, "ground_state": {"method": "r²SCAN+rVV10", "program": "dft", "energy_above_hull_meV_per_atom": 88}, "notes_on_the_results": {"notes": ["By their coarse meshes of k-points, the list's energies can be several meV off.", "The magnetic order is undecided, since the lowest states are too close to rank with confidence. One of them has opposed spins and no net moment, and the values are for another. Spins are opposed in all of the Fe–Mn pairs at 2.23 Å.", "This is the lowest state found from 14 collinear starts. The list's distances and energies, per Mn or Fe atom, are from rougher runs with fewer k-points, on the structure relaxed from parallel spins. Some spins of a parallel start turned over by themselves, so there is no relaxed parallel state to compare with. The list leaves out the state without moments, which lies at +181."]}}